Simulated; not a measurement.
{"formula": "Hf4CuP", "space_group": "P4/mcc", "property": "vacancy", "of": {"defect": "P vacancy", "charge": 0}, "method": {"name": "r²SCAN supercell, relaxed in a fixed cell", "program": "dft", "known_error": "In 25 pure metals the vacancy's energy was 0.3 eV from the measured one on average and up to 1.1 eV off; no alloy or metallic compound was checked, and of magnetic compounds only two oxides, whose O vacancies were 0.3 and 0.9 eV too high."}, "notes": ["It is in a supercell of 48 atoms that repeats every 10.4 Å.", "In the compound the chemical potential of P is at most its element's, and wherever it is lower, the vacancy costs less by as much.", "The values leave out spin–orbit coupling."], "structure": {"cell": {"a": 6.44, "c": 5.225}, "sites": [["Hf", "8m", 0.159, 0.345, 0], ["Cu", "2a", 0, 0, 0.25], ["P", "2c", 0.5, 0.5, 0.25]], "relaxed_in": "r²SCAN", "starting_structure": "a calculated one from the Materials Project"}, "values": {"formation_energy_with_its_atom_put_in_its_element_eV": 3.6, "the_same_with_no_atom_moved_eV": 3.74, "element_as": "black P (space group Cmce; measured enthalpies usually start from red P or else from white P, which lies higher)", "change_of_net_moment_muB": 0.0}, "ground_state": {"method": "r²SCAN", "program": "dft", "energy_above_hull_meV_per_atom": 60, "magnetic_order": "none"}, "notes_on_the_results": {"notes": ["Relaxing moves the nearest atoms: 2 P by 0.15 Å inwards; 8 Hf by 0.02 Å outwards.", "A learned potential (PET-OMat) gave DFT its first guess, and found no other low minimum by pushing the atoms around this vacancy."]}, "run_times": {"this_property": ["The learned potential PET-OMat, relaxations of a supercell with a vacancy (47 atoms, 1 defect position): 24 s on 16 vCPUs (AMD EPYC).", "r²SCAN relaxation in a fixed cell, 2 runs (3×3×3 k-mesh, 4 steps): 44 s (48 atoms) and 45 s (47 atoms) on 16 vCPUs (AMD EPYC).", "r²SCAN single point, 5 runs: from 15 s (12 atoms, 768 k-points) to 2.6 min (47 atoms, 192 k-points) on 16 vCPUs (AMD EPYC), summing to 5.8 min.", "r²SCAN single point (12 atoms, 108 k-points): 11 s on 4 vCPUs (AMD EPYC).", "Together these used 2.1 vCPU-hours.", "Its runs, timed or not, include those on the perfect crystal, but not any shared ones behind its element's energy."]}}